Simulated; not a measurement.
{"formula": "MgRhPd2B", "space_group": "P4/mmm", "property": "electric field gradients and quadrupole couplings", "method": {"name": "r²SCAN", "program": "our DFT code", "known_error": "In our tests on 74 crystals, 83 quadrupole couplings of various elements lay typically 10% from the measured ones, and within 25% four times in five, though small ones can be far off."}, "notes": ["The gradients are for atoms at rest. Vzz is the tensor's principal value of largest size. A coupling is the size of eQVzz/h, for the isotope's tabulated quadrupole moment Q (Stone, IAEA, INDC(NDS)-0833, 2021).", "The gradient at Pd is what is left of large parts that cancel. In our repeats of gradients over 0.3 × 10²¹ V/m² that passed our other checks, our DFT code's and VASP's sizes differed by over a quarter at 3 of 36 sites of Pd and 12 of 55 of Pt."], "caution": "Some of these results are doubtful; see the notes after them.", "structure": {"cell": {"a": 4.144, "c": 4.07}, "sites": [["Mg", "1a", 0, 0, 0], ["Rh", "1c", 0.5, 0.5, 0], ["Pd", "2e", 0, 0.5, 0.5], ["B", "1d", 0.5, 0.5, 0.5]], "relaxed_in": "r²SCAN", "starting_structure": "a calculated one from the Alexandria database"}, "values": {"sites": {"Mg": {"Vzz_1e21_V_per_m2": 0.5, "asymmetry": 0.0, "isotope": "25Mg", "quadrupole_coupling_size_MHz": 2.39, "highest_NQR_line_MHz": 0.718}, "Rh": {"Vzz_1e21_V_per_m2": -1.95, "asymmetry": 0.0}, "Pd": {"Vzz_1e21_V_per_m2": 4.09, "asymmetry": 0.47, "isotope": "105Pd", "quadrupole_coupling_size_MHz": 65.2, "highest_NQR_line_MHz": 18.8}, "B": {"Vzz_1e21_V_per_m2": -0.38, "asymmetry": 0.0, "Vzz_axis": "along c (towards a neighbouring Rh)", "isotope": "11B", "quadrupole_coupling_size_MHz": 0.371, "highest_NQR_line_MHz": 0.185}}}, "ground_state": {"method": "r²SCAN", "program": "our DFT code", "energy_above_hull_meV_per_atom": 68, "magnetic_order": "none"}, "notes_on_the_results": {"notes": ["By Löwdin's projections, B's p orbital along the axis of Vzz holds 0.86 electrons, and the two across it 0.87 each on average. These counts move charge from anions to cations, so they compare only between sites with like neighbours, and to about 0.03 electron. In our tests an imbalance of under 0.2 electron followed the gradient poorly.", "At Mg, Rh and Pd, a coarser mesh of k-points may change the gradient by up to a quarter, or by 0.04 × 10²¹ V/m² where it is small."]}, "run_times": {"this_property": ["Our DFT code, r²SCAN single point with electric field gradients, 2 runs (5 atoms): 16 s (2,560 k-points) and 26 s (5,488 k-points) on 4 vCPUs (AMD EPYC).", "Our DFT code, r²SCAN single point (5 atoms, 1,200 k-points): 13 s on 4 vCPUs (AMD EPYC).", "Together these used 3.7 vCPU-minutes."]}}